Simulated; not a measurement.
{"formula": "Mo2IrB2", "space_group": "Pnnm", "property": "surface energy and work function", "of": {"face": "(0 1 0)", "termination": "B, with Ir at 0.66 Å beneath it as cut"}, "method": {"name": "r²SCAN on a slab", "program": "dft", "known_error": "In our r²SCAN tests, work functions were 0.2 eV too low on average and up to 0.7 (37 faces of 16 crystals), and five elements' mean surface energies within 21% of measurement; compounds' are untested."}, "notes": ["The surface stress is rough: in our test on one face of a metal, it went from 0.8 to 1.9 N/m with the mesh and the thickness.", "The cut breaks 16.8 Mo–B (2.35 Å), 16.8 Mo–Ir (2.84 Å), 12.6 Mo–Mo (2.80 to 3.08 Å), 8.4 Ir–B (2.39 Å), 4.2 B–B (1.88 Å) and 4.2 Ir–Ir (2.74 Å) bonds per nm², for the two new faces together.", "The slab is bare and stoichiometric. A learned potential (PET-OMat) chose its cut and starting positions, from which r²SCAN relaxed it. A reconstruction may have been missed, and no other thickness was tried.", "The values leave out spin–orbit coupling."], "values": {"surface_energy_J_per_m2": 2.87, "work_function_eV": 5.19, "tensile_surface_stress_averaged_over_directions_N_per_m": 3.3, "outer_atoms_move_out_from_slab_middle_A": {"B": -0.21}}, "structure": {"cell": {"a": 7.352, "b": 9.397, "c": 3.239}, "sites": [["Mo", "4g", 0.0717, 0.1381, 0], ["Mo", "4g", 0.3108, 0.8686, 0], ["Ir", "4g", 0.1214, 0.6107, 0], ["B", "4g", 0.376, 0.2619, 0], ["B", "4g", 0.3829, 0.4598, 0]], "relaxed_in": "r²SCAN", "starting_structure": "a measured one from the Crystallography Open Database", "slab": {"atoms": 40, "thickness_A": 18.8, "surface_cell": {"a": 3.24, "b": 7.35, "gamma": 90.0}}}, "ground_state": {"method": "r²SCAN", "program": "dft", "energy_above_hull_meV_per_atom": 43, "magnetic_order": "none"}, "run_times": {"this_property": ["The learned potential PET-OMat, first guess at the structure, which DFT may not use (20 atoms): 13 s on 4 vCPUs (AMD EPYC).", "The learned potential PET-OMat, screening and relaxations of candidate slabs, 3 runs (at most 112 atoms): from 55 s (1 face) to 5.6 min (13 faces) on 16 vCPUs, summing to 7.9 min.", "r²SCAN relaxation in a fixed cell, 3 runs (cell with vacuum, 6 steps): from 43 s (40 atoms, 60 k-points) to 2.9 min (100 atoms, 16 k-points) on 16 vCPUs, summing to 4.9 min.", "r²SCAN single point, 5 runs: from 21 s (20 atoms, 952 k-points) to 2.4 min (100 atoms, 30 k-points, cell with vacuum) on 16 vCPUs, summing to 4.8 min.", "r²SCAN single point (20 atoms, 930 k-points): 4 s on one H100 GPU.", "Together these used 4.7 vCPU-hours and 4 s of an H100.", "These runs were for 3 cuts of its faces together."]}}